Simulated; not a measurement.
{"property": "binding of a point defect to a dislocation", "host": "SiC", "host_structure": "4H", "dislocation": "basal 30° Shockley partial", "burgers_vector": "1/3⟨1-100⟩, 1.78 Å long", "line": "⟨11-20⟩", "glide_plane": "(0001)", "core": "Si core", "form": "glide set, with its core atoms paired along the line", "defect": "As in place of Si", "series": ["Substitutes for Si, and its vacancy, at the basal 30° Shockley partial (Si core) in 4H-SiC, by defect", "As in place of Si at the dislocations of 4H-SiC, by dislocation"], "definition": "The defect's energy in the perfect crystal less that at its best place found at the core, each over the same cell without it, so that a positive value means attraction. The defect is defined by the atoms added and removed, and may take any shape. The main value has the Fermi level at the middle of each method's own gap, and on each side the charge that HSE06 makes stable there, among those found. The cores' own bands keep their filling.", "cell": "A periodic cell of 896 atoms, 12.3 Å long along the line, has two straight dislocations of opposite sign, joined by a ribbon of single Shockley stacking fault. Each lies 17 Å from the nearest other, and the cell was strained to cancel its mean stress, except along the line. The two cores are chemically unlike. One dislocation takes the defect.", "method": "Plane-wave PAW DFT in our DFT code, at 0 K, with no vibrations or spin–orbit coupling. Every run has a cutoff of 330 eV (the middle of its fade, and below the program's default for many elements) and Gaussian smearing of 0.01 eV. r²SCAN relaxed the structures, at its own lattice. The values in HSE06 and a dielectric-dependent r²SCAN hybrid (15.1% exact exchange, which is 1/ε∞ in r²SCAN) are single points on those. Each supercell's energy follows our DFT code's search for lower electronic states, magnetic ones included. The reference is a perfect supercell of 896 atoms with the same length along the line. Forces are under 0.02 eV/Å, at the k-point (¼, ¼, ¼). Charged cells have Kumagai and Oba's correction, with r²SCAN's static permittivity (a mean of 10.0), and the two cells are aligned by the potential at the atoms farthest from the cores. A charge counts only where our own test finds its carriers bound to the defect, and not spread through the cell or along a core. A carrier that only a hybrid's own relaxation would trap is missed.", "search": "At the core the learned potential PET-MAD made 62 relaxations, from unlike sites and from random leaps. At each charge of the main search another learned potential relaxed 42 starts. DFT relaxed 13 structures: the lowest of those and some sites picked for their strain or bonding, and at other charges its own lowest and some with a bond opened. The perfect crystal was searched likewise, with 6 in DFT.", "known_errors": "This kind of calculation missed its small check against measurements. In Si, r²SCAN binds neutral O 44% and neutral B 90% more strongly than measured, and neutral Au 53% more weakly, though measurements average over sites. A weaker check of sites, mostly against images of nitride alloys, passed with 9 of 10: in eight cases in GaN, AlN and diamond (four from one experiment) r²SCAN puts the solute on the observed side of the core, as its size alone would, and in GaN it picks the dislocation that gathers more Al, but not the one that gathers more Mg. Binding energies in other hosts, and the charge levels, are unchecked. In 15 repeats, a cell with 1.8 times the atoms changed r²SCAN's binding by 0.025 eV (3%) on average, and by up to 0.08 eV (20%) for a charged dopant in GaAs. In 5, a longer line changed it by 0.016 eV (1%) on average. In 29 random cases, two searches from different seeds, one twice as wide and neither with exchanges of atoms, gave main values within 0.05 eV in 25. For a vacancy and an interstitial in SiC they differed by 0.6 and 0.7 eV (19 and 66%). In 6 cases the energy at some charge differed by over 0.1 eV, so the other charges and the levels are less sure. On 67 bindings in 14 semiconductors, r²SCAN in VASP differed by 0.024 eV (2%) on average, and at most by 0.18 eV (43%), for Cu in InP. That leaves out five in which VASP ended in another spin state, and those in which it gave no value. In 58 tests of r²SCAN, PBEsol and RPBE on small cells, these settings gave forces within 0.5% of those at 600 eV with the default cores.", "charge": {"at_the_core": 1, "in_the_perfect_crystal": 1}, "binding_energy_eV": {"r²SCAN": 0.81, "HSE06": 0.76, "dielectric-dependent r²SCAN hybrid": 0.82}, "agreement": "All find attraction. They span 0.06 eV, or 8% of their mean size.", "by_charge": {"+1": {"r²SCAN at the core": "3 C + 1 Si at 1.89–2.42 Å, 0.0 μB", "r²SCAN in the perfect crystal": "4 C at 1.92 Å, 0.0 μB", "binding_eV": {"r²SCAN": 0.81, "HSE06": 0.76}}, "0": {"r²SCAN at the core": "leaves electrons in a band", "r²SCAN in the perfect crystal": "leaves electrons in a band"}, "−1": {"r²SCAN at the core": "3 C at 1.93–1.96 Å, 0.0 μB, but not stable while the clean core is neutral, so the core itself may hold these carriers", "r²SCAN in the perfect crystal": "leaves electrons in a band"}, "−3": {"r²SCAN at the core": "leaves electrons in a band", "r²SCAN in the perfect crystal": "not calculated"}}, "charge_levels": {"about": "Transitions between the charges that count, in eV above the perfect crystal's valence edge, so with no shallow, hydrogen-like ones. HSE06 has only the charges that r²SCAN makes stable in or near its gap, at the core or in the crystal. The core's are given only within the window in which the clean core stays neutral, as judged by the clean array's bands and by opening a bond to trap two carriers.", "r²SCAN": {"crystal's_gap": 2.61, "in_the_perfect_crystal": "none found", "window": [0.44, 2.44], "at_the_core": "none found", "binding_eV_with_the_Fermi_level_at_the_window's_ends": [0.81, 0.81]}, "HSE06": {"crystal's_gap": 3.14, "in_the_perfect_crystal": "none found", "window": [0.72, 2.96], "at_the_core": "none found", "binding_eV_with_the_Fermi_level_at_the_window's_ends": [0.76, 0.76]}}, "by_place": {"about": "r²SCAN's binding at each unlike place that it relaxed, with the charge +1 there and in the perfect crystal. The crystal has hexagonal and cubic sites, and the reference is the lower, so a place of the other sort includes their difference.", "columns": ["x from the core's middle (Å)", "y", "the clean site's volume (% over the crystal's)", "nearest atoms", "binding (eV)"], "rows": [[0.1, 0.4, 11.1, "3 C + 1 Si at 1.89–2.42 Å", 0.81], [0.1, 0.4, 11.6, "3 C + 1 Si at 1.89–2.42 Å", 0.81], [-1.3, -2.2, 3.3, "4 C at 1.90–2.02 Å", 0.07], [11.6, 7.8, -0.7, "4 C at 1.92–1.93 Å", 0.01, "between the dislocations"], [0.9, 2.9, -4.7, "4 C at 1.89–1.92 Å", -0.06]]}, "structures_in_r²SCAN": {"about": "Of the main states. Atoms are given in Å from the guest, with z along the line, and at the core y normal to (0001). The crystal's nearest neighbours are 1.89 Å apart. A Löwdin charge depends on its basis, and suits only a comparison of the two places.", "clean_core": {"period_ang": 6.16, "in_6.16_ang_of_line": {"rings_of_3_4_5_or_7_atoms": {"5": 3}, "atoms_without_their_four_usual_neighbours": {"Si bonded to 3 C and 1 Si": 2}}, "shortest_and_longest_bonds_ang": {"Si–C": [1.83, 1.99], "Si–Si": [2.36, 2.36]}, "least_and_greatest_bond_angle_deg": [91, 124]}, "at_the_core": {"ang_from_the_core's_middle": 0.4, "side": "the extra half-plane's (compressed)", "clean_site's_Voronoi_volume_percent_over_the_crystal's": 11.1, "clean_site's_neighbours": {"C": 3, "Si": 1}, "electron's_potential_energy_at_the_clean_site_over_the_far_atoms'_eV": 0.47, "nearest_atoms": "3 C + 1 Si at 1.89–2.42 Å", "ang_off_its_site": 0.03, "host_atoms_that_moved_over_0.3_bonds": 0, "Lowdin_charge_e": 0.83, "moment_added_to_the_cell_muB": 0.0, "charge_correction_eV": 0.07, "atoms": ["As 0.00 0.00 0.00", "C 1.69 -0.85 0.14", "C 0.00 1.86 0.38", "C -1.62 -0.81 0.67", "Si -0.04 0.01 -2.42", "Si -2.60 -0.19 -0.90", "Si 0.88 2.46 -1.19", "Si 2.55 -0.19 -1.42", "Si 2.50 -0.19 1.71", "Si -1.80 2.39 0.51", "C -1.67 -0.82 -2.42", "Si 1.43 -2.74 -0.18", "Si -1.39 -2.69 0.97", "Si 0.86 2.39 1.93", "C -0.03 1.82 -2.68", "C -2.63 1.71 -1.00", "C -0.42 -3.26 -0.50", "C 2.58 1.70 -1.29", "Si -2.53 -0.17 2.20"]}, "in_the_perfect_crystal": {"nearest_atoms": "4 C at 1.92 Å", "ang_off_its_site": 0.01, "host_atoms_that_moved_over_0.3_bonds": 0, "Lowdin_charge_e": 1.2, "moment_added_to_the_cell_muB": 0.0, "charge_correction_eV": 0.07, "atoms": ["As 0.00 0.00 0.00", "C -1.81 -0.64 0.00", "C 0.91 -0.64 1.57", "C 0.91 -0.64 -1.57", "C 0.00 1.92 0.00", "Si -0.01 0.00 3.11", "Si -0.01 0.00 -3.11", "Si -2.69 0.00 1.56", "Si 2.70 0.00 1.54", "Si -2.69 0.00 -1.56", "Si 2.70 0.00 -1.54", "Si -0.90 2.53 1.56", "Si -0.90 2.53 -1.56", "Si 1.81 2.53 0.00", "Si 0.89 -2.56 1.55", "Si 0.89 -2.56 -1.55", "Si -1.79 -2.56 0.00", "C 0.00 -3.15 0.00"]}}, "run_times": ["r²SCAN relaxation of the host alone in the dipole's cell, with a search for lower electronic states, in our DFT code (896 atoms): 552 s on 32 vCPUs (AMD EPYC).", "a search of a defect's sites and shapes, with the learned potential PET-MAD, 2 runs (896 atoms): 202 to 206 s each on 16 vCPUs (Intel Xeon).", "r²SCAN relaxation of the defect in the dipole's cell, with a search for lower electronic states, in our DFT code, 13 runs (896 atoms): 34 to 72 s each on one H100.", "relaxations with a learned potential, and not DFT, 7 runs (896 atoms): 7 to 19 s each on one shared H100.", "r²SCAN relaxation of the host after the guest has left, in the dipole's cell, with a search for lower electronic states, in our DFT code (896 atoms): 41 s on one H100.", "HSE06 single point of the defect in the dipole's cell, with a search for lower electronic states, in our DFT code, 2 runs (896 atoms): 73 to 77 s each on one H100.", "HSE06 single point of the host alone in the dipole's cell, with a search for lower electronic states, in our DFT code (896 atoms): 57 s on one H200.", "r²SCAN relaxation of carriers that the clean core traps, in the dipole's cell, with a search for lower electronic states, in our DFT code, 2 runs (896 atoms): 548 to 551 s each on 32 vCPUs (AMD EPYC).", "HSE06 single point of carriers that the clean core traps, in the dipole's cell, with a search for lower electronic states, in our DFT code (896 atoms): 56 s on one H200.", "dielectric-dependent r²SCAN hybrid single point of the defect in the dipole's cell, with a search for lower electronic states, in our DFT code (896 atoms): 90 s on one H100.", "dielectric-dependent r²SCAN hybrid single point of the host alone in the dipole's cell, with a search for lower electronic states, in our DFT code (896 atoms): 78 s on one H200.", "r²SCAN relaxation of the host alone in the perfect supercell, with a search for lower electronic states, in our DFT code (896 atoms): 455 s on 32 vCPUs (AMD EPYC).", "r²SCAN relaxation of the defect in the perfect supercell, with a search for lower electronic states, in our DFT code, 6 runs (896 atoms): 33 to 72 s each on one H100.", "HSE06 single point of the defect in the perfect supercell, with a search for lower electronic states, in our DFT code (896 atoms): 75 s on one H100.", "HSE06 single point of the host alone in the perfect supercell, with a search for lower electronic states, in our DFT code (896 atoms): 61 s on one H200.", "dielectric-dependent r²SCAN hybrid single point of the defect in the perfect supercell, with a search for lower electronic states, in our DFT code (896 atoms): 92 s on one H100.", "dielectric-dependent r²SCAN hybrid single point of the host alone in the perfect supercell, with a search for lower electronic states, in our DFT code (896 atoms): 88 s on one H100."]}